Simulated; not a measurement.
{"formula": "PdAg2Zn6", "space_group": "P-62m", "property": "orbital make-up of the electronic states", "method": {"name": "r²SCAN, with Löwdin's projections of the states", "program": "our DFT code", "known_error": "In our tests on 61 crystals, our DFT code and VASP agreed within 0.05 eV on a centre and 1 point on a share nine times in ten, but another choice of orbitals often changes a share by 10 to 60% of itself, and typically moves a centre by 0.1 eV, or by 0.3 for an early metal's d and 0.7 for a metal's p."}, "notes": ["Our DFT code projects the states on free atoms' orbitals, made orthogonal by Löwdin's method, and our own script averages over energy, so counts and shares are approximate.", "A shell's centre is the mean energy of the middle 80% of its filled states, over all its element's atoms, and its marks are the means around their 10% and 90% points. Its count includes its share of the bonds, so a formally empty shell has one too.", "In our tests against measurement (in arXiv:1505.05245 and arXiv:2007.11150), r²SCAN put the d states of Zn and Cd 1.6 to 3.2 eV too high.", "Energies are from the Fermi level, and states are counted down to −12 eV, or −17 for Zn 3d. A shell may have gaps between its marks, so its centre is a mean and needn't be a level. Weight in a distant band can pull a mark far out, and the centre too.", "Densities of states are of both spins, and are converged to about 5%, except beside narrow peaks and in dips. Those at the Fermi level are averaged over about 0.1 eV, so beside a steep edge they take in its tail."], "caution": "Some of these results are doubtful; see the notes after them.", "structure": {"cell": {"a": 7.47, "c": 2.792}, "sites": [["Pd", "1a", 0, 0, 0], ["Ag", "2d", "1/3", "2/3", 0.5], ["Zn", "3f", 0.3577, 0, 0], ["Zn", "3g", 0.7042, 0, 0.5]], "relaxed_in": "r²SCAN", "starting_structure": "a calculated one from the Alexandria database"}, "values": {"filled_shells": {"Pd 4d": {"electrons_per_atom": 9.6, "centre_eV": -3.43, "lower_mark_eV": -5.5, "upper_mark_eV": -2.0}, "Ag 4d": {"electrons_per_atom": 9.9, "centre_eV": -5.53, "lower_mark_eV": -7.1, "upper_mark_eV": -4.4}, "Zn 3d": {"electrons_per_atom": 10.0, "centre_eV": -7.73, "lower_mark_eV": -8.2, "upper_mark_eV": -7.1}}, "states_at_the_fermi_level_per_eV_per_atom": 0.34, "mean_states_per_eV_per_atom_in_ranges_from_the_fermi_level": {"−1.5 to 0 eV": 0.29, "−0.3 to 0 eV": 0.32, "0 to 0.3 eV": 0.28, "0 to 1.5 eV": 0.22}, "shares_at_the_fermi_level_percent": {"Pd 4d": 9, "Ag 4d": 3, "Zn 3d": 1, "the rest": 86}, "states_at_the_fermi_level_per_eV_per_atom_of_its_element": {"Pd 4d": 0.29, "Ag 4d": 0.048, "Zn 3d": 0.007}}, "ground_state": {"method": "r²SCAN", "program": "our DFT code", "energy_above_hull_meV_per_atom": 86, "magnetic_order": "none"}, "notes_on_the_results": {"notes": ["Within 1.5 eV of the Fermi level the density of states, per eV and atom and averaged over about 0.1 eV, is highest (0.35) at −1.40 eV. Within 1.5 eV of the Fermi level it is lowest (0.14) at +1.25 eV.", "The rest of the states lies in shells that aren't named, such as most elements' outer s, or in no orbital, as between the atoms. At the Fermi level it is so large that the named shells are a poor description. Most metals' empty p shells aren't projected on, so their neighbours' counts and shares take in part of that weight."]}, "run_times": {"this_property": ["Our DFT code, r²SCAN single point with density of states (9 atoms, 468 k-points, 2,300-point k-mesh for the density of states): 60 s on 4 vCPUs (AMD EPYC)."]}}